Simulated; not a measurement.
{"formula": "CsTlHgBr4", "space_group": "P2_1/m", "property": "electric field gradients and quadrupole couplings", "method": {"name": "r²SCAN+rVV10", "program": "dft", "known_error": "These runs use's own PAW data, which differ from the ground state's."}, "notes": ["The gradients are for atoms at rest. Vzz is the tensor's principal value of largest size. A coupling is the size of eQVzz/h, for the isotope's tabulated quadrupole moment Q (Stone, IAEA, INDC(NDS)-0833, 2021). A site's number counts its element's sites in the structure's order.", "Spin–orbit coupling is left out, which can move the gradients at and beside Tl and Hg. In our tests it moved some heavy elements' by next to nothing, and Bi's in Bi₂Se₃ by over half.", "We haven't compared a gradient at Tl and Hg with measurement, so the known error doesn't cover it.", "The remaining notes are on the crystal's structure and ground state.", "Without spin–orbit coupling, the gap in r²SCAN+rVV10 of a halide of Tl or Pb is typically about 10% too narrow."], "caution": "Some of these results are doubtful; see the notes after them.", "structure": {"cell": {"a": 6.579, "b": 7.674, "c": 10.787, "beta": 114.41}, "sites": [["Cs", "2e", 0.2179, 0.25, 0.4227], ["Tl", "2e", 0.3362, 0.25, 0.9801], ["Hg", "2e", 0.7101, 0.25, 0.8015], ["Br", "2e", 0.8625, 0.25, 0.6174], ["Br", "2e", 0.9093, 0.25, 0.0663], ["Br", "4f", 0.4282, 0.5189, 0.744]], "relaxed_in": "r²SCAN+rVV10", "starting_structure": "a calculated one from the Alexandria database"}, "values": {"sites": {"Cs": {"Vzz_1e21_V_per_m2": -2.03, "asymmetry": 0.85, "isotope": "133Cs", "quadrupole_coupling_size_MHz": 0.169, "highest_NQR_line_MHz": 0.033}, "Tl": {"Vzz_1e21_V_per_m2": -7.44, "asymmetry": 0.44}, "Hg": {"Vzz_1e21_V_per_m2": -12.3, "asymmetry": 0.06, "Vzz_axis": "at 15° to its shortest bond (to Br)", "isotope": "201Hg", "quadrupole_coupling_size_MHz": 115, "highest_NQR_line_MHz": 57.6}, "Br1": {"Vzz_1e21_V_per_m2": 36.2, "asymmetry": 0.07, "isotope": "79Br", "quadrupole_coupling_size_MHz": 270, "highest_NQR_line_MHz": 135}, "Br2": {"Vzz_1e21_V_per_m2": 29.2, "asymmetry": 0.23, "isotope": "79Br", "quadrupole_coupling_size_MHz": 218, "highest_NQR_line_MHz": 110}, "Br3": {"Vzz_1e21_V_per_m2": 22.6, "asymmetry": 0.35, "isotope": "79Br", "quadrupole_coupling_size_MHz": 169, "highest_NQR_line_MHz": 86.0}}}, "ground_state": {"method": "r²SCAN+rVV10", "program": "dft", "energy_above_hull_meV_per_atom": 23, "magnetic_order": "none"}, "notes_on_the_results": {"notes": ["Where the asymmetry is near 1, Vzz's sign and axis say little.", "The remaining notes are on the crystal's structure and ground state.", "The crystal's relaxation moved far from the starting structure."]}, "run_times": {"this_property": ["r²SCAN+rVV10 single point with electric field gradients (14 atoms, 80 k-points): 22 s on 4 vCPUs (Intel Xeon)."]}}